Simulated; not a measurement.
{"formula": "BaNd2CoS5", "space_group": "I4/mcm", "property": "a calculation that gave no result", "of": {"calculation": "the dielectric response"}, "method": {"name": "the dielectric response, for the crystal as relaxed in r²SCAN", "program": "our DFT code"}, "notes": ["Perturbation theory here doesn't take r²SCAN with spin. So this calculation moves atoms for the vibrations and the Born charges, and takes the electronic permittivity from HSE06, or failing that from PBEsol. It also repeats the whole in PBEsol, for comparison.", "The remaining notes are on the crystal's structure and ground state.", "Nd is calculated as trivalent, with its 4f electrons held in the core, so their moment and levels are left out. Its PAW file is pslibrary's, regenerated with an added f projector that was set by agreement with VASP.", "r²SCAN can choose the wrong magnetic order, or give one to a crystal that really has none."], "caution": "The crystal's structure or ground state is in some doubt; see the notes after the results.", "structure": {"cell": {"a": 7.869, "c": 13.562}, "sites": [["Ba", "4a", 0, 0, 0.25], ["Nd", "8h", 0.163, 0.663, 0], ["Co", "4b", 0, 0.5, 0.25], ["S", "4c", 0, 0, 0], ["S", "16l", 0.1464, 0.6464, 0.3647]], "relaxed_in": "r²SCAN", "starting_structure": "a measured one from the Crystallography Open Database"}, "ground_state": {"method": "r²SCAN", "program": "our DFT code", "energy_above_hull_meV_per_atom": 5, "magnetic_order_without_4f_moments": "antiferromagnetic"}, "notes_on_the_results": {"notes": ["The electrons settled in another state.", "The remaining notes are on the crystal's structure and ground state.", "Without a U, the gap in r²SCAN of a compound with moments on an open d shell can be several times too narrow."]}, "run_times": {"this_calculation": ["Our DFT code, r²SCAN finite-difference Γ-point phonons with their ground state (18 atoms, 75 k-points, spin-polarised): 13 min on 16 vCPUs (Intel Xeon)."]}}